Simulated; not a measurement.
{"series": "H going under RuAl(110)", "what_changes": "the coverage", "about": "These values are gathered from the members' own records, and the series may have further members that aren't given here. A pair of members is compared in the methods that have both. The methods disagree on it if two put it in opposite orders, each by more than any stated margin, and it's otherwise too close to tell if one is within that margin. Signs are counted likewise. A percentage is null where the mean size is within the margin. Agreement between methods doesn't show that they're right.", "quantities": [{"quantity": "the shallow state's energy over that on the face, in eV", "methods_and_checks": ["Plane-wave PAW DFT in VASP 6.6.1, with its usual datasets at 450 eV. rev-vdW-DF2 made the structures, from the proposals of the learned potential PET-MAD. RPBE, BEEF-vdW and r²SCAN+rVV10 are single points on those, with all lengths scaled to each one's own lattice. The face is an ideal one, in a small cell with no other defect, and energies are electronic unless they say otherwise. The shallow zone is the first 2 to 3 Å under the face, and the deep one the next as many. The values are for one atom going under, while any others stay on the face. Our check against measurements, mostly quoted ones, had only lone atoms in pure metals, with no halogen and only two on a lattice site. It added the interstitials' zero-point energies. For the deepest H's energy against the enthalpy of solution in the bulk, in 14 cases (H), rev-vdW-DF2 was off by a mean 0.11 eV (24% of their mean size), and by 21% in the changes between them, which met our mark. The first figure is 42% in RPBE, 52% in BEEF-vdW and 23% in r²SCAN+rVV10. For the face's state against the deepest, beside the enthalpy of segregation, in 15 cases (C, S, Si and H), rev-vdW-DF2 was off by a mean 0.29 eV (23% of their mean size), and by 56% in the changes between them, which missed our mark. The first figure is 25% in RPBE, 25% in BEEF-vdW and 30% in r²SCAN+rVV10. Those on a lattice site were off by 0.70 eV (50%) and 0.75 eV (79%), against measurements that we had marked beforehand as weak. For the barriers against measured ones, most of which are of diffusion in the bulk and were set beside the inner hop's, in 15 cases (C, H, N and O), rev-vdW-DF2 was off by a mean 0.24 eV (18% of their mean size), and by 34% in the changes between them, which missed our mark. The first figure is 17% in RPBE, 19% in BEEF-vdW and 19% in r²SCAN+rVV10."], "members": [{"member": "1.3 on each nm²", "rev-vdW-DF2": 1.01, "RPBE": 1.02, "BEEF-vdW": 1.03, "r²SCAN+rVV10": 1.1}, {"member": "10.5 on each nm²", "rev-vdW-DF2": 0.94, "RPBE": 0.95, "BEEF-vdW": 1.0, "r²SCAN+rVV10": 1.01}], "agreement": {"margin": 0.05, "all methods": {"on_each_member's_sign": {"agree": 2, "disagree": 0}, "on_each_pair's_order": {"agree": 0, "disagree": 0, "too_close_to_tell": 1}}, "RPBE against rev-vdW-DF2": {"on_each_member's_sign": {"agree": 2, "disagree": 0}, "on_each_pair's_order": {"agree": 1, "disagree": 0}, "mean_difference": 0.01, "mean_absolute_difference_as_percent_of_the_mean_size": 1.0, "mean_absolute_difference_in_changes_between_members_as_percent_of_their_mean_size": 0.0}, "BEEF-vdW against rev-vdW-DF2": {"on_each_member's_sign": {"agree": 2, "disagree": 0}, "on_each_pair's_order": {"agree": 0, "disagree": 0, "too_close_to_tell": 1}, "mean_difference": 0.04, "mean_absolute_difference_as_percent_of_the_mean_size": 4.1, "mean_absolute_difference_in_changes_between_members_as_percent_of_their_mean_size": 57.1}, "r²SCAN+rVV10 against rev-vdW-DF2": {"on_each_member's_sign": {"agree": 2, "disagree": 0}, "on_each_pair's_order": {"agree": 1, "disagree": 0}, "mean_difference": 0.08, "mean_absolute_difference_as_percent_of_the_mean_size": 8.2, "mean_absolute_difference_in_changes_between_members_as_percent_of_their_mean_size": 28.6}}}, {"quantity": "the deep state's energy over that on the face, in eV", "methods_and_checks": ["Plane-wave PAW DFT in VASP 6.6.1, with its usual datasets at 450 eV. rev-vdW-DF2 made the structures, from the proposals of the learned potential PET-MAD. RPBE, BEEF-vdW and r²SCAN+rVV10 are single points on those, with all lengths scaled to each one's own lattice. The face is an ideal one, in a small cell with no other defect, and energies are electronic unless they say otherwise. The shallow zone is the first 2 to 3 Å under the face, and the deep one the next as many. The values are for one atom going under, while any others stay on the face. Our check against measurements, mostly quoted ones, had only lone atoms in pure metals, with no halogen and only two on a lattice site. It added the interstitials' zero-point energies. For the deepest H's energy against the enthalpy of solution in the bulk, in 14 cases (H), rev-vdW-DF2 was off by a mean 0.11 eV (24% of their mean size), and by 21% in the changes between them, which met our mark. The first figure is 42% in RPBE, 52% in BEEF-vdW and 23% in r²SCAN+rVV10. For the face's state against the deepest, beside the enthalpy of segregation, in 15 cases (C, S, Si and H), rev-vdW-DF2 was off by a mean 0.29 eV (23% of their mean size), and by 56% in the changes between them, which missed our mark. The first figure is 25% in RPBE, 25% in BEEF-vdW and 30% in r²SCAN+rVV10. Those on a lattice site were off by 0.70 eV (50%) and 0.75 eV (79%), against measurements that we had marked beforehand as weak. For the barriers against measured ones, most of which are of diffusion in the bulk and were set beside the inner hop's, in 15 cases (C, H, N and O), rev-vdW-DF2 was off by a mean 0.24 eV (18% of their mean size), and by 34% in the changes between them, which missed our mark. The first figure is 17% in RPBE, 19% in BEEF-vdW and 19% in r²SCAN+rVV10."], "members": [{"member": "1.3 on each nm²", "rev-vdW-DF2": 1.04, "RPBE": 1.04, "BEEF-vdW": 1.05, "r²SCAN+rVV10": 1.12}, {"member": "10.5 on each nm²", "rev-vdW-DF2": 0.88, "RPBE": 0.89, "BEEF-vdW": 0.93, "r²SCAN+rVV10": 0.93}], "agreement": {"margin": 0.05, "all methods": {"on_each_member's_sign": {"agree": 2, "disagree": 0}, "on_each_pair's_order": {"agree": 1, "disagree": 0}}, "RPBE against rev-vdW-DF2": {"on_each_member's_sign": {"agree": 2, "disagree": 0}, "on_each_pair's_order": {"agree": 1, "disagree": 0}, "mean_difference": 0.005, "mean_absolute_difference_as_percent_of_the_mean_size": 0.5, "mean_absolute_difference_in_changes_between_members_as_percent_of_their_mean_size": 6.3}, "BEEF-vdW against rev-vdW-DF2": {"on_each_member's_sign": {"agree": 2, "disagree": 0}, "on_each_pair's_order": {"agree": 1, "disagree": 0}, "mean_difference": 0.03, "mean_absolute_difference_as_percent_of_the_mean_size": 3.1, "mean_absolute_difference_in_changes_between_members_as_percent_of_their_mean_size": 25.0}, "r²SCAN+rVV10 against rev-vdW-DF2": {"on_each_member's_sign": {"agree": 2, "disagree": 0}, "on_each_pair's_order": {"agree": 1, "disagree": 0}, "mean_difference": 0.065, "mean_absolute_difference_as_percent_of_the_mean_size": 6.8, "mean_absolute_difference_in_changes_between_members_as_percent_of_their_mean_size": 18.8}}}, {"quantity": "the barrier from the face to the shallow state, in eV", "methods_and_checks": ["Plane-wave PAW DFT in VASP 6.6.1, with its usual datasets at 450 eV. rev-vdW-DF2 made the structures, from the proposals of the learned potential PET-MAD. RPBE, BEEF-vdW and r²SCAN+rVV10 are single points on those, with all lengths scaled to each one's own lattice. The face is an ideal one, in a small cell with no other defect, and energies are electronic unless they say otherwise. The shallow zone is the first 2 to 3 Å under the face, and the deep one the next as many. The values are for one atom going under, while any others stay on the face. Our check against measurements, mostly quoted ones, had only lone atoms in pure metals, with no halogen and only two on a lattice site. It added the interstitials' zero-point energies. For the deepest H's energy against the enthalpy of solution in the bulk, in 14 cases (H), rev-vdW-DF2 was off by a mean 0.11 eV (24% of their mean size), and by 21% in the changes between them, which met our mark. The first figure is 42% in RPBE, 52% in BEEF-vdW and 23% in r²SCAN+rVV10. For the face's state against the deepest, beside the enthalpy of segregation, in 15 cases (C, S, Si and H), rev-vdW-DF2 was off by a mean 0.29 eV (23% of their mean size), and by 56% in the changes between them, which missed our mark. The first figure is 25% in RPBE, 25% in BEEF-vdW and 30% in r²SCAN+rVV10. Those on a lattice site were off by 0.70 eV (50%) and 0.75 eV (79%), against measurements that we had marked beforehand as weak. For the barriers against measured ones, most of which are of diffusion in the bulk and were set beside the inner hop's, in 15 cases (C, H, N and O), rev-vdW-DF2 was off by a mean 0.24 eV (18% of their mean size), and by 34% in the changes between them, which missed our mark. The first figure is 17% in RPBE, 19% in BEEF-vdW and 19% in r²SCAN+rVV10."], "members": [{"member": "1.3 on each nm²", "rev-vdW-DF2": 1.01, "RPBE": 1.02, "BEEF-vdW": 1.03, "r²SCAN+rVV10": 1.1}, {"member": "10.5 on each nm²", "rev-vdW-DF2": 1.0, "RPBE": 1.01, "BEEF-vdW": 1.06, "r²SCAN+rVV10": 1.1}], "agreement": {"margin": 0.05, "all methods": {"on_each_member's_sign": {"agree": 2, "disagree": 0}, "on_each_pair's_order": {"agree": 0, "disagree": 0, "too_close_to_tell": 1}}, "RPBE against rev-vdW-DF2": {"on_each_member's_sign": {"agree": 2, "disagree": 0}, "on_each_pair's_order": {"agree": 0, "disagree": 0, "too_close_to_tell": 1}, "mean_difference": 0.01, "mean_absolute_difference_as_percent_of_the_mean_size": 1.0, "mean_absolute_difference_in_changes_between_members_as_percent_of_their_mean_size": null}, "BEEF-vdW against rev-vdW-DF2": {"on_each_member's_sign": {"agree": 2, "disagree": 0}, "on_each_pair's_order": {"agree": 0, "disagree": 0, "too_close_to_tell": 1}, "mean_difference": 0.04, "mean_absolute_difference_as_percent_of_the_mean_size": 4.0, "mean_absolute_difference_in_changes_between_members_as_percent_of_their_mean_size": null}, "r²SCAN+rVV10 against rev-vdW-DF2": {"on_each_member's_sign": {"agree": 2, "disagree": 0}, "on_each_pair's_order": {"agree": 0, "disagree": 0, "too_close_to_tell": 1}, "mean_difference": 0.095, "mean_absolute_difference_as_percent_of_the_mean_size": 9.5, "mean_absolute_difference_in_changes_between_members_as_percent_of_their_mean_size": null}}}, {"quantity": "the barrier from the shallow state to the deep state, in eV", "methods_and_checks": ["Plane-wave PAW DFT in VASP 6.6.1, with its usual datasets at 450 eV. rev-vdW-DF2 made the structures, from the proposals of the learned potential PET-MAD. RPBE, BEEF-vdW and r²SCAN+rVV10 are single points on those, with all lengths scaled to each one's own lattice. The face is an ideal one, in a small cell with no other defect, and energies are electronic unless they say otherwise. The shallow zone is the first 2 to 3 Å under the face, and the deep one the next as many. The values are for one atom going under, while any others stay on the face. Our check against measurements, mostly quoted ones, had only lone atoms in pure metals, with no halogen and only two on a lattice site. It added the interstitials' zero-point energies. For the deepest H's energy against the enthalpy of solution in the bulk, in 14 cases (H), rev-vdW-DF2 was off by a mean 0.11 eV (24% of their mean size), and by 21% in the changes between them, which met our mark. The first figure is 42% in RPBE, 52% in BEEF-vdW and 23% in r²SCAN+rVV10. For the face's state against the deepest, beside the enthalpy of segregation, in 15 cases (C, S, Si and H), rev-vdW-DF2 was off by a mean 0.29 eV (23% of their mean size), and by 56% in the changes between them, which missed our mark. The first figure is 25% in RPBE, 25% in BEEF-vdW and 30% in r²SCAN+rVV10. Those on a lattice site were off by 0.70 eV (50%) and 0.75 eV (79%), against measurements that we had marked beforehand as weak. For the barriers against measured ones, most of which are of diffusion in the bulk and were set beside the inner hop's, in 15 cases (C, H, N and O), rev-vdW-DF2 was off by a mean 0.24 eV (18% of their mean size), and by 34% in the changes between them, which missed our mark. The first figure is 17% in RPBE, 19% in BEEF-vdW and 19% in r²SCAN+rVV10."], "members": [{"member": "1.3 on each nm²", "rev-vdW-DF2": 0.26, "RPBE": 0.24, "BEEF-vdW": 0.24, "r²SCAN+rVV10": 0.23}, {"member": "10.5 on each nm²", "rev-vdW-DF2": 0.14, "RPBE": 0.14, "BEEF-vdW": 0.12, "r²SCAN+rVV10": 0.12}], "agreement": {"margin": 0.05, "all methods": {"on_each_member's_sign": {"agree": 2, "disagree": 0}, "on_each_pair's_order": {"agree": 1, "disagree": 0}}, "RPBE against rev-vdW-DF2": {"on_each_member's_sign": {"agree": 2, "disagree": 0}, "on_each_pair's_order": {"agree": 1, "disagree": 0}, "mean_difference": -0.01, "mean_absolute_difference_as_percent_of_the_mean_size": 5.0, "mean_absolute_difference_in_changes_between_members_as_percent_of_their_mean_size": 16.7}, "BEEF-vdW against rev-vdW-DF2": {"on_each_member's_sign": {"agree": 2, "disagree": 0}, "on_each_pair's_order": {"agree": 1, "disagree": 0}, "mean_difference": -0.02, "mean_absolute_difference_as_percent_of_the_mean_size": 10.0, "mean_absolute_difference_in_changes_between_members_as_percent_of_their_mean_size": 0.0}, "r²SCAN+rVV10 against rev-vdW-DF2": {"on_each_member's_sign": {"agree": 2, "disagree": 0}, "on_each_pair's_order": {"agree": 1, "disagree": 0}, "mean_difference": -0.025, "mean_absolute_difference_as_percent_of_the_mean_size": 12.5, "mean_absolute_difference_in_changes_between_members_as_percent_of_their_mean_size": 8.3}}}]}